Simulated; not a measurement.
{"formula": "GdY3S6", "space_group": "P2_1/m", "property": "refractive index and optical absorption", "method": {"name": "r²SCAN by independent particles, moved to HSE06's gap, without excitons, local fields, phonons or spin–orbit coupling", "program": "dft", "known_error": "We have no test on magnets, and in our tests on 54 other crystals with direct gaps over 1.2 eV, it missed the refractive index measured below the gap by 3% on average."}, "notes": ["In a magnet one shift for all transitions is crude, and those within an ion's own shell, which colour many such crystals, are missing. r²SCAN misplaces the f levels of Gd, so the transitions from or to them are unreliable.", "The onsets share the error of HSE06's gap. In our tests on 150 semiconductors to which it gave 1 to 4 eV, HSE06 missed the measured gap by 0.3 eV on average, and was up to about 1 eV too narrow in ionic ones.", "The remaining notes are on the crystal's structure and ground state.", "The gap in r²SCAN is typically 20 to 30% too narrow, by our tests.", "r²SCAN can choose the wrong magnetic order, or give one to a crystal that really has none."], "caution": "Some of these results are doubtful; see the notes after them.", "values": {"refractive_index_at_long_wavelengths": 2.49, "electronic_permittivity": 6.2, "refractive_index_at_589_nm": 2.66, "refractive_index_at_589_nm_by_polarisation": {"at 5° from a": 2.64, "along b": 2.67, "nearly perpendicular to the ab plane": 2.68}, "birefringence_at_long_wavelengths": 0.027, "birefringence_at_589_nm": 0.036, "abbe_number": null, "onset_of_direct_absorption_at_1_per_μm_eV": 2.59, "onset_above_band_gap_eV": 0.73, "onset_of_direct_absorption_at_10_per_μm_eV": 3.53, "direct_absorption_at_589_nm_per_μm": 0.018, "efficiency_of_an_ideal_solar_cell_0.5_μm_thick_by_direct_absorption_percent": 8.7}, "structure": {"cell": {"a": 11.037, "b": 3.96, "c": 11.304, "beta": 108.68}, "sites": [["Gd", "2e", 0.0455, 0.25, 0.1911], ["Y", "2e", 0.1611, 0.25, 0.5845], ["Y", "2e", 0.4348, 0.25, 0.3317], ["Y", "2e", 0.682, 0.25, 0.0031], ["S", "2e", 0.112, 0.25, 0.9622], ["S", "2e", 0.3975, 0.25, 0.5623], ["S", "2e", 0.4771, 0.25, 0.1124], ["S", "2e", 0.7428, 0.25, 0.7756], ["S", "2e", 0.8081, 0.25, 0.2509], ["S", "2e", 0.9183, 0.25, 0.5972]], "relaxed_in": "r²SCAN", "starting_structure": "a guess, made by putting other elements into another crystal's structure, and relaxing or resizing it with learned potentials"}, "ground_state": {"method": "r²SCAN", "program": "dft", "energy_above_hull_meV_per_atom": 3, "magnetic_order": "ferromagnetic", "kind_of_order_is_decided_in_this_method": false}, "notes_on_the_results": {"notes": ["Every transition is moved up by 0.48 eV, which makes the least direct gap 1.85 eV, as in HSE06. That is also its band gap.", "The transition across r²SCAN's least direct gap, at Γ, is forbidden or nearly so: its Kane energy 2|p|²/m is under 0.01 eV. The first transition at that point whose mean Kane energy is 1 eV or more lies 1.33 eV higher.", "Direct absorption that is under 1 per μm, but can still matter in a thick piece, begins at the least direct gap of 1.85 eV.", "Some polarisation reaches 1 per μm at 2.47 eV, and at 2.66 eV all of them do, a spread of 0.19 eV. The first polarisation lies at 26° from c and the last along b, 90° apart.", "Up to 9 eV, the mean ε₂, smoothed by 0.1 eV, has a peak of 8.8 at 6.7 eV.", "Light of 589 nm lies above the direct gap, so the index there is the real part of a complex one, which we haven't tested and which can change fast with the wavelength. The mean index rises by 0.1709 from 656 to 486 nm, for an Abbe number of 9.7, which doesn't count, since the crystal absorbs at or near those wavelengths.", "Sunlight (AM1.5G) offers 18.2 mA/cm² above the band gap of 1.85 eV, of which a film 500 nm thick on a mirror, with no reflection at its front, absorbs 6.2. With only the radiative loss of a perfect absorber with that gap, a film's efficiency would be 8.7%.", "The remaining notes are on the crystal's structure and ground state.", "The magnetic order is undecided, since the lowest states are too close to rank with confidence."]}, "run_times": {"this_property": ["HSE06 single point with band energies (20 atoms, 18 k-points, bands at 3 k-points, spin-polarised): 28 s on 16 vCPUs (AMD EPYC).", "PBEsol+U single point (20 atoms, 8 k-points, spin-polarised): 17 s on 4 vCPUs (Intel Xeon).", "HSE06 single point (20 atoms, 18 k-points, spin-polarised): 49 s on 16 vCPUs (Intel Xeon).", "r²SCAN single point with independent-particle optics (20 atoms, 100 k-points, 50-point k-mesh for the optics, 235 bands, k·p interpolation between the k-points, spin-polarised): 2.0 min on 16 vCPUs (Intel Xeon).", "r²SCAN single point with independent-particle optics (20 atoms, 100 k-points, 1 k-point for the optics, 84 empty bands, spin-polarised): 1.9 min on 16 vCPUs (Intel Xeon).", "Together these used 84 vCPU-minutes."]}}